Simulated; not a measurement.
{"formula": "V6MnRu5", "space_group": "Immm", "property": "relaxed structure and formation energy", "method": {"name": "r²SCAN", "program": "dft", "known_error": "On magnetic metals in our tests, it missed measured formation enthalpies by 0.08 eV per atom and volumes by 2% on average. Its competing phases and elements may have used any of our builds. Put on one zero, their energies agreed within 0.13 meV per atom in nine of ten, but about one magnetic run in fifty ended in another state."}, "notes": ["A learned potential took the relaxation's first steps, and DFT finished it. No distortion of lower symmetry was looked for, except any that an order of spins or orbitals brings, so the crystal may be unstable against one.", "The hull is built from a list of measured and predicted phases of these elements, in the same method. Most of those were relaxed by a learned potential and then loosely by DFT, which in a few left the potential's cell as it was.", "In our tests the cohesive energies of 22 transition metals missed by 0.4 eV per atom on average, and a compound carries its elements' errors in proportion.", "The states at the Fermi level are averaged over about 0.1 eV.", "A label such as V1 counts that element's sites, in the structure's order.", "The formation energy is relative to bcc V, antiferromagnetic δ-Mn (lower in r²SCAN than its usual form) and hcp Ru.", "Our list of phases has no other structure of this formula, so none was compared.", "r²SCAN can give a metal moments that are too large, or that the real one lacks, and can choose the wrong order."], "values": {"formation_energy_eV_per_atom": -0.294, "energy_above_hull_meV_per_atom": 59, "cohesive_energy_eV_per_atom": 5.52, "band_gap_eV": 0.0, "states_at_fermi_level_per_eV_per_atom": 0.94, "unenhanced_sommerfeld_coefficient_mJ_per_K2_per_mol_of_atoms": 2.21, "density_g_per_cm3": 9.0, "volume_Å3_per_atom": 13.32, "magnetic_order": "ferrimagnetic", "kind_of_order_is_decided_in_this_method": true, "net_moment_μB_per_formula_unit": 3.69, "dimensions_of_bonding": 3, "is_polar": false, "nearest_neighbours_Å": {"V–Mn": 2.53, "V–Ru": 2.56}, "neighbours": {"V1": "2 Mn at 2.56 Å, 6 Ru (4 at 2.60 and 2 at 2.63 Å) and 6 V (1 at 2.92, 4 at 2.95 and 1 at 3.06 Å)", "V2": "1 Mn at 2.53 Å, 7 Ru at 2.56 to 2.62 Å and 6 V (3 at 2.95, 1 at 3.04 and 2 at 3.06 Å)", "Mn": "8 V (4 at 2.53 and 4 at 2.56 Å) and 6 Ru (2 at 2.99 and 4 at 3.01 Å)", "Ru1": "8 V (4 at 2.56 and 4 at 2.60 Å), 2 Mn at 2.99 Å and 4 Ru at 3.00 Å", "Ru2": "8 V (4 at 2.57, 2 at 2.60 and 2 at 2.62 Å), 4 Ru (2 at 2.95 and 2 at 2.99 Å) and 2 Mn at 3.01 Å", "Ru3": "8 V (6 at 2.60 and 2 at 2.63 Å) and 6 Ru (2 at 2.95, 2 at 2.99 and 2 at 3.00 Å)"}, "lowest_mixture_of_other_formulas": [{"formula": "V2Ru", "space_group": "I4/mmm", "share_of_atoms": 0.5, "formation_energy_eV_per_atom": -0.374, "structure_is_from": "OQMD"}, {"formula": "V2MnRu3", "space_group": "P4/mmm", "share_of_atoms": 0.5, "formation_energy_eV_per_atom": -0.332, "structure_is_from": "OQMD"}], "energy_above_that_mixture_meV_per_atom": 59}, "structure": {"cell": {"a": 4.211, "b": 5.983, "c": 12.688}, "sites": [["V", "4g", 0, 0.2439, 0], ["V", "8l", 0, 0.2539, 0.3375], ["Mn", "2b", 0, 0.5, 0.5], ["Ru", "2c", 0.5, 0.5, 0], ["Ru", "4i", 0, 0, 0.1694], ["Ru", "4j", 0.5, 0, 0.3317]], "relaxed_in": "r²SCAN", "before_relaxation": {"source": "a calculated one from the Alexandria database", "space_group": "Immm", "cell": {"a": 4.218, "b": 5.963, "c": 12.74}, "sites": [["V", "4g", 0, 0.2332, 0], ["V", "8l", 0, 0.259, 0.341], ["Mn", "2b", 0, 0.5, 0.5], ["Ru", "2c", 0.5, 0.5, 0], ["Ru", "4i", 0, 0, 0.1744], ["Ru", "4j", 0.5, 0, 0.3338]]}}, "run_times": {"relaxation_and_ground_state": ["The learned potential PET-OMat, first guess at the structure, which DFT may not use (12 atoms): 11 s on 4 vCPUs (AMD EPYC).", "r²SCAN single point, 2 runs (12 atoms, 64 k-points, spin-polarised): 2.5 to 5.2 min each on 4 vCPUs (AMD EPYC).", "r²SCAN single point, 6 runs (spin-polarised, light settings): from 2.2 min (12 atoms, 320 k-points) to 4.6 min (24 atoms, 216 k-points) on 16 vCPUs (AMD EPYC), summing to 16 min.", "r²SCAN relaxation, 8 runs (12 atoms): from 11 s (243 k-points, 7 steps) to 34 s (540 k-points, spin-polarised, 4 steps) on 16 vCPUs (AMD EPYC), summing to 3.2 min.", "r²SCAN single point, 3 runs (12 atoms): from 14 s (320 k-points, light settings) to 28 s (560 k-points) on 4 vCPUs (AMD EPYC), summing to 59 s.", "r²SCAN single point, 36 runs (spin-polarised): from 8 s (12 atoms, 243 k-points, light settings) to 63 s (24 atoms, 216 k-points, light settings) on 16 vCPUs, summing to 13 min.", "r²SCAN single point with band energies (12 atoms, 540 k-points, bands at 233 k-points, spin-polarised): 40 s on 16 vCPUs (AMD EPYC).", "Together these used 9.5 vCPU-hours."]}}